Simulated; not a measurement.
{"formula": "Ca2Ge7O16", "space_group": "P-4b2", "property": "phonon spectrum", "method": {"name": "harmonic phonons by finite displacements in r²SCAN", "program": "The DFT code for the forces and phonopy 4.13 for the interpolation, with our own scripts for the force constants and sums", "known_error": "In our tests of r²SCAN on insulators without moments, the highest optical frequency at Γ, without any longitudinal shift, was typically 1.3% from the measured one (91 crystals) and the entropy at 298 K 1.2% (62), with nine in ten within about 6 and 4%, but one soft polar mode was 30% too low."}, "notes": ["The force constants are from frozen waves at 9 distinct wavevectors, on a superlattice that is at least 18 Å across.", "The LO–TO splitting is from Born charges and ε∞ found by perturbation theory with r²SCAN.", "The optical frequencies at Γ are without the shift of the longitudinal modes.", "The sums over the modes are given whether or not the crystal survives to each temperature, and leave out anharmonicity and thermal expansion.", "An instability between the calculated wavevectors could be missed, as could a weak one to a uniform strain.", "The Debye temperature is that of a Debye spectrum with the same mean frequency, and can lie far from the usual one, which rests on the sound waves.", "The dispersion's lines are in the reciprocal axes of the conventional cell, and run from Γ up to the wave that doubles the primitive cell. A point with * is interpolated, which is least sure for the lowest branches, and can make a real mode imaginary. At ζ = 0 the longitudinal modes have their shift for that direction. Only the lowest and the highest modes are listed, and … stands for the rest.", "The remaining notes are on the crystal's structure and ground state.", "The gap in r²SCAN is typically 20 to 30% too narrow, by our tests."], "values": {"has_imaginary_modes": false, "highest_frequency_cm-1": 884, "optical_frequencies_at_gamma_cm-1": [43, 69, 86, 86, 103, 103, 111, 112, 112, 112, 114, 115, 129, 132, 132, 150, 150, 153, 156, 169, 171, 171, 171, 182, 182, 184, 184, 188, 204, 209, 209, 212, 214, 214, 218, 218, 223, 225, 225, 231, 238, 238, 253, 253, 254, 258, 259, 266, 266, 270, 270, 272, 282, 282, 282, 296, 299, 313, 313, 316, 316, 316, 319, 328, 328, 332, 343, 354, 355, 365, 365, 365, 373, 381, 383, 383, 391, 391, 394, 397, 404, 438, 441, 443, 445, 454, 456, 467, 467, 474, 476, 476, 493, 509, 509, 511, 511, 511, 521, 521, 523, 525, 531, 540, 550, 550, 553, 563, 585, 585, 585, 594, 607, 607, 611, 696, 700, 700, 713, 713, 715, 719, 719, 735, 762, 776, 776, 780, 786, 786, 787, 795, 797, 806, 806, 818, 824, 832, 833, 833, 833, 855, 855, 857, 871, 871, 871], "highest_longitudinal_frequency_at_gamma_cm-1": 882, "frequencies_at_zone_boundary_cm-1": {"M": [34, 34, 51, 51, 69, 69, 83, 83, 101, 101, 115, 115, 123, 123, 130, 130, 130, 130, 140, 140, 148, 148, 171, 171, 178, 178, 180, 180, 191, 191, 194, 194, 196, 196, 214, 214, 220, 220, 221, 221, 238, 238, 239, 239, 247, 247, 256, 256, 257, 257, 264, 264, 264, 264, 286, 286, 291, 291, 295, 295, 295, 295, 315, 315, 329, 329, 338, 338, 351, 351, 353, 353, 356, 356, 367, 367, 383, 383, 385, 385, 395, 395, 412, 412, 439, 439, 443, 443, 455, 455, 465, 465, 475, 475, 497, 497, 504, 504, 508, 508, 511, 511, 522, 522, 536, 536, 552, 552, 558, 558, 575, 575, 588, 588, 602, 602, 612, 612, 700, 700, 704, 704, 709, 709, 740, 740, 769, 769, 775, 775, 787, 787, 792, 792, 793, 793, 817, 817, 819, 819, 827, 827, 834, 834, 855, 855, 864, 864, 884, 884], "X": [42, 42, 45, 45, 68, 68, 87, 87, 99, 99, 106, 106, 122, 122, 130, 130, 133, 133, 142, 142, 150, 150, 172, 172, 174, 174, 184, 184, 187, 187, 196, 196, 201, 201, 215, 215, 218, 218, 224, 224, 233, 233, 238, 238, 241, 241, 254, 254, 258, 258, 262, 262, 270, 270, 282, 282, 286, 286, 303, 303, 305, 305, 316, 316, 328, 328, 329, 329, 343, 343, 354, 354, 361, 361, 369, 369, 384, 384, 386, 386, 395, 395, 407, 407, 439, 439, 443, 443, 454, 454, 470, 470, 474, 474, 490, 490, 503, 503, 509, 509, 517, 517, 524, 524, 536, 536, 548, 548, 558, 558, 577, 577, 592, 592, 600, 600, 610, 610, 698, 698, 704, 704, 716, 716, 730, 730, 767, 767, 778, 778, 786, 786, 792, 792, 793, 793, 810, 810, 825, 825, 828, 828, 834, 834, 857, 857, 867, 867, 879, 879], "Z": [65, 88, 88, 100, 100, 110, 114, 114, 120, 126, 133, 133, 137, 142, 144, 145, 145, 149, 158, 158, 163, 163, 164, 175, 176, 184, 184, 190, 193, 193, 198, 202, 208, 214, 214, 217, 217, 227, 227, 228, 228, 228, 231, 232, 234, 234, 236, 243, 243, 248, 248, 259, 259, 260, 262, 267, 270, 270, 284, 287, 287, 287, 302, 307, 307, 317, 320, 328, 328, 328, 336, 338, 362, 363, 363, 369, 383, 390, 390, 394, 416, 416, 429, 433, 442, 450, 458, 458, 458, 465, 468, 470, 470, 474, 484, 488, 501, 510, 510, 522, 523, 523, 532, 537, 537, 548, 549, 549, 561, 568, 569, 570, 570, 573, 574, 582, 582, 585, 691, 700, 700, 704, 704, 719, 720, 720, 724, 746, 752, 766, 766, 774, 782, 784, 797, 797, 797, 812, 824, 834, 834, 836, 846, 859, 859, 860, 860, 862, 866, 883], "R": [81, 81, 93, 93, 104, 104, 114, 114, 124, 124, 135, 135, 140, 140, 145, 145, 148, 148, 158, 158, 161, 161, 167, 167, 175, 175, 186, 186, 197, 197, 207, 207, 210, 210, 215, 215, 221, 221, 224, 224, 225, 225, 230, 230, 236, 236, 244, 244, 253, 253, 255, 255, 259, 259, 261, 261, 270, 270, 277, 277, 289, 289, 308, 308, 312, 312, 315, 315, 335, 335, 346, 346, 352, 352, 372, 372, 385, 385, 390, 390, 416, 416, 434, 434, 447, 447, 452, 452, 459, 459, 471, 471, 474, 474, 487, 487, 511, 511, 514, 514, 520, 520, 536, 536, 540, 540, 550, 550, 563, 563, 569, 569, 574, 574, 576, 576, 586, 586, 694, 694, 703, 703, 713, 713, 721, 721, 736, 736, 754, 754, 772, 772, 777, 777, 793, 793, 817, 817, 826, 826, 839, 839, 848, 848, 860, 860, 861, 861, 876, 876], "A": [86, 86, 88, 88, 109, 109, 122, 122, 125, 125, 127, 127, 136, 136, 142, 142, 152, 152, 153, 153, 154, 154, 176, 176, 176, 176, 192, 192, 193, 193, 198, 198, 211, 211, 219, 219, 221, 221, 224, 224, 231, 231, 234, 234, 236, 236, 237, 237, 249, 249, 256, 256, 260, 260, 261, 261, 273, 273, 278, 278, 286, 286, 302, 302, 314, 314, 324, 324, 325, 325, 350, 350, 354, 354, 373, 373, 381, 381, 390, 390, 419, 419, 438, 438, 446, 446, 448, 448, 462, 462, 468, 468, 469, 469, 491, 491, 515, 515, 520, 520, 523, 523, 525, 525, 539, 539, 550, 550, 560, 560, 573, 573, 574, 574, 577, 577, 585, 585, 694, 694, 702, 702, 719, 719, 722, 722, 732, 732, 749, 749, 770, 770, 778, 778, 792, 792, 823, 823, 825, 825, 840, 840, 845, 845, 858, 858, 864, 864, 875, 875]}, "dispersion_cm-1": {"(ζ, 0, 0)": {"ζ = 0": [0, 0, 0, 43, 69, 85, 86, 103, 103, 111, 112, 113, 113, 114, 115, 129, 132, 133, "…", 857, 870, 871, 871, 882], "ζ = 1/4*": [23, 23, 35, 53, 61, 80, 82, 95, 98, 104, 105, 115, 120, 121, 126, 129, "…", 857, 867, 869, 875, 882], "ζ = 1/2": [42, 42, 45, 45, 68, 68, 87, 87, 99, 99, 106, 106, 122, 122, 131, 131, 133, 133, 142, 142, 150, 150, 172, 172, 174, 174, 184, 184, 187, 187, "…", 828, 828, 834, 834, 857, 857, 867, 867, 879, 879]}, "(ζ, ζ, 0)": {"ζ = 0": [0, 0, 0, 43, 69, 85, 86, 103, 103, 111, 112, 113, 113, 114, 115, 129, 132, 133, "…", 857, 870, 871, 871, 882], "ζ = 1/4*": [18, 32, 49, 61, 62, 72, 78, 87, 95, 105, 106, 117, 119, 124, 129, "…", 858, 866, 867, 878, 883], "ζ = 1/2": [34, 34, 51, 51, 69, 69, 83, 83, 101, 101, 115, 115, 123, 123, 129, 129, 130, 130, 140, 140, 148, 148, 171, 171, 178, 178, 180, 180, 191, 191, "…", 827, 827, 834, 834, 855, 855, 864, 864, 884, 884]}, "(0, 0, ζ)": {"ζ = 0": [0, 0, 0, 44, 69, 85, 85, 103, 103, 111, 112, 113, 113, 114, 117, 129, 132, 132, 150, 150, 153, 156, "…", 841, 855, 855, 865, 871, 871, 871], "ζ = 1/4": [57, 57, 75, 77, 90, 90, 109, 109, 111, 114, 119, 121, 121, 135, 137, 139, 142, 142, 154, 159, "…", 852, 856, 856, 867, 867, 868, 875], "ζ = 1/2": [65, 88, 88, 100, 100, 110, 114, 114, 120, 126, 133, 133, 137, 142, 144, 145, 145, 149, 158, 158, 163, "…", 859, 859, 860, 860, 862, 866, 883]}}, "density_of_states": {"bin_width_cm-1": 50, "percent_of_modes": [1, 4, 8, 9, 11, 9, 6, 6, 5, 6, 7, 7, 1, 1, 5, 6, 5, 4]}, "mean_frequency_cm-1": 418, "mean_frequency_by_element_cm-1": {"Ca": 222, "Ge": 292, "O": 498}, "debye_temperature_of_the_mean_frequency_K": 802, "widest_gap_cm-1": 78, "branch_groups": [{"branches": 118, "range_cm-1": [0, 612], "kinetic_energy_percent": {"O": 57, "Ge": 33, "Ca": 10}}, {"branches": 32, "range_cm-1": [690, 884], "kinetic_energy_percent": {"O": 90}}], "zero_point_energy_meV_per_atom": 77.7, "vibrational_free_energy_meV_per_atom": {"50 K": 78, "100 K": 76, "200 K": 69, "298 K": 55, "600 K": -21, "1000 K": -177}, "vibrational_entropy_J_per_K_mol_atoms": {"50 K": 0.9, "100 K": 3.7, "200 K": 10.6, "298 K": 16.8, "600 K": 31.0, "1000 K": 43.0}, "isochoric_heat_capacity_J_per_K_mol_atoms": {"50 K": 2.1, "100 K": 6.6, "200 K": 13.5, "298 K": 17.6, "600 K": 22.5, "1000 K": 24.0}, "isochoric_specific_heat_at_298_K_J_per_g_K": 0.522, "mean_on_site_force_constant_N_per_m": {"Ca": 143, "Ge": 519, "O": 284}, "rms_displacement_along_one_axis_at_298_K_Å": {"Ca": 0.094, "Ge": 0.068, "O": 0.086}, "rms_displacement_along_one_axis_at_0_K_Å": {"Ca": 0.049, "Ge": 0.035, "O": 0.055}, "rms_displacement_by_axis_at_298_K_Å": {"Ca": {"c": 0.096, "perpendicular to c": 0.093}, "Ge": {"c": 0.064, "perpendicular to c": 0.071}, "O": {"c": 0.081, "perpendicular to c": 0.088}}}, "structure": {"cell": {"a": 11.372, "c": 4.651}, "sites": [["Ca", "4g", 0.1648, 0.6648, 0], ["Ge", "2d", 0, 0.5, 0.5], ["Ge", "4g", 0.3664, 0.8664, 0], ["Ge", "8i", 0.0666, 0.1875, 0.4904], ["O", "8i", 0.001, 0.3833, 0.2519], ["O", "8i", 0.0279, 0.2806, 0.7759], ["O", "8i", 0.0678, 0.8598, 0.3387], ["O", "8i", 0.1698, 0.2343, 0.2311]], "relaxed_in": "r²SCAN", "starting_structure": "a measured one from the Crystallography Open Database"}, "ground_state": {"method": "r²SCAN", "program": "dft", "energy_above_hull_meV_per_atom": 2, "magnetic_order": "none"}, "notes_on_the_results": {"notes": ["The zone's boundary is listed only where a wave doubles the cell. The softest mode there has 51% of its kinetic energy on Ge, 29% on O and 21% on Ca. Ca moves furthest."]}, "run_times": {"this_property": ["r²SCAN single point (50 atoms, 32 k-points): 62 s on 4 vCPUs (AMD EPYC).", "r²SCAN single point, 252 runs: from 19 s (50 atoms, 32 k-points) to 2.4 min (200 atoms, 8 k-points) on 16 vCPUs (AMD EPYC), summing to 4.5 h.", "r²SCAN DFPT permittivity and Born charges with their ground state (50 atoms, 16 k-points, further k-points of its own for the field's response): 66 s on 16 vCPUs (AMD EPYC).", "phonopy, phonon spectrum and thermal properties from given force constants (50 atoms): 18 s on 4 vCPUs (Intel Xeon).", "phonopy, phonon density of states from given force constants (50 atoms): 3 s on 4 vCPUs (Intel Xeon).", "phonopy, phonon dispersion from given force constants (50 atoms): 4 s on 4 vCPUs (Intel Xeon).", "Together these used 73 vCPU-hours."]}}